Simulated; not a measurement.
{"formula": "BaTi3(BO3)4", "space_group": "C2", "property": "band gap and magnetic moments under pressure", "method": {"name": "r²SCAN+U (U = 1.4 eV on Ti), from cells of slightly less and more volume with the shape and atoms relaxed, at 0 K", "program": "dft", "known_error": "In our tests of r²SCAN on nine mostly stiff crystals without moments, the gap's dE/d ln V was on average 1.0 eV from the measured one and its dE/dP 7 meV per GPa, though a soft crystal's error per GPa can be many times that, and those tests say nothing of a magnet's slopes."}, "notes": ["The remaining notes are on the crystal's structure and ground state.", "r²SCAN+U can choose the wrong magnetic order, or give one to a crystal that really has none.", "A U can give moments to a compound with one d electron that really has none, as it does the metal SrVO₃, and VO₂, whose ions really pair.", "With a U, an order of the d orbitals can distort a crystal far more than it really does."], "caution": "Some of these results are doubtful; see the notes after them.", "structure": {"cell": {"a": 7.783, "b": 9.63, "c": 6.251, "beta": 112.01}, "sites": [["Ba", "2a", 0, 0, 0], ["Ti", "2a", 0, 0.4415, 0], ["Ti", "4c", 0.2253, 0.7708, 0.5589], ["B", "2b", 0, 0.0514, 0.5], ["B", "2b", 0, 0.4935, 0.5], ["B", "4c", 0.2194, 0.7168, 0.0628], ["O", "2b", 0, 0.6349, 0.5], ["O", "2b", 0, 0.9065, 0.5], ["O", "4c", 0.0603, 0.4209, 0.346], ["O", "4c", 0.104, 0.1196, 0.4014], ["O", "4c", 0.1806, 0.5758, 0.0287], ["O", "4c", 0.1835, 0.7886, 0.224], ["O", "4c", 0.1988, 0.2825, 0.0749]], "relaxed_in": "r²SCAN+U (U = 1.4 eV on Ti)", "starting_structure": "a calculated one from the Alexandria database"}, "values": {"gap_slope_with_pressure_meV_per_GPa": null, "gap_slope_with_log_volume_eV": null, "least_direct_gap_slope_with_log_volume_eV": null, "log_moment_slope_with_log_volume": 0.26, "hydrostatic_bulk_modulus_GPa": 135}, "ground_state": {"method": "r²SCAN+U", "program": "dft", "energy_above_hull_meV_per_atom": 38, "band_gap_eV": 0.74, "magnetic_order": "antiferromagnetic", "kind_of_order_is_decided_in_this_method": false}, "notes_on_the_results": {"notes": ["With 2% less and more volume (steps of 0.02 in ln V), and the shape and atoms relaxed, in the same magnetic order, the pressure changes by +2.76 and −2.64 GPa, which is a bulk modulus of 135 GPa. Each 1% of volume changes a by 0.44%, b by 0.11% and c by 0.22%, and the angles too.", "The r²SCAN+U gap changes by −27 meV when squeezed and by +5 meV when stretched. Those make no single slope. The squeezed side alone gives a dE/d ln V of 1.37 eV and the stretched side 0.27, and neither counts as a result.", "The least direct gap changes by −28 meV when squeezed and by +5 meV when stretched. Those make no single slope. The squeezed side alone gives a dE/d ln V of 1.38 eV and the stretched side 0.27, and neither counts as a result.", "The integral of the spin density's size, which is 0.11 μB per atom, changes by −0.41% when squeezed and by +0.62% when stretched, so d ln m/d ln V is 0.26.", "The remaining notes are on the crystal's structure and ground state.", "The crystal's relaxation began in space group R32 with 20 atoms in the primitive cell, and didn't keep that symmetry.", "Against the structure on which the magnetic orders were first compared, the lowest one's relaxation strains the crystal by up to 1.3% and shifts atoms by up to 0.09 Å."]}, "run_times": {"this_property": ["r²SCAN+U relaxation in a fixed cell, 9 runs (40 atoms, 96 k-points, spin-polarised): from 3.0 min (5 steps) to 10 min (9 steps) on 16 vCPUs, summing to 57 min.", "r²SCAN+U single point with band energies, 3 runs (40 atoms, 96 k-points, bands at 51 k-points, spin-polarised): 49 s to 2.4 min each on 16 vCPUs, summing to 4.4 min.", "Together these used 16 vCPU-hours."]}}